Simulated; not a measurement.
{"formula": "MgCuSn", "space_group": "F-43m", "property": "optical response and colour of a metal", "method": {"name": "r²SCAN", "program": "dft", "known_error": "In our tests on 21 metals, its reflectance near 633 nm missed the measured one by 4 percentage points in the median, but by 19 to 28 in copper, TiN and AuAl₂, and in an earlier test by 38 in VN."}, "notes": ["The spectrum is that of independent particles, without local fields or spin–orbit coupling. The free electrons' damping isn't calculated, but taken as 0.1 eV. The transitions between bands are smeared by 0.1 eV, and their lifetimes, which would smooth peaks and dips, are left out.", "A reflectance is a flat surface's at normal incidence, and the colour is that of its mirror reflection in daylight. They and ε are means over polarisations. The film is free-standing and has that mean ε, and the sunlight is AM1.5G. The sphere is far smaller than the wavelength, and a value for a range is a mean over photon energy. The dip is the lowest clear local minimum from 390 to 750 nm, and its place is only rough.", "r²SCAN puts the filled d bands of Cu too high, so any transitions from them begin too low, in a true metal by some tenths of an eV.", "The lowest plasmon is taken as the first energy at which ε₁ rises through zero with an ε₂ under 2, or under 5 if that zero is sharp. The strongest peak of energy loss can lie far higher."], "caution": "The crystal's structure or ground state is in some doubt; see the notes after the results.", "values": {"unscreened_plasma_energy_of_free_electrons_eV": 7.1, "lowest_plasmon_eV": 2.03, "interband_onset_eV": null, "width_of_clear_window_above_plasmon_eV": 0.02, "reflectance_percent": {"450 nm": 47, "550 nm": 21, "633 nm": 52, "650 nm": 66}, "permittivity_at_633_nm": {"ε1": -1.9, "ε2": 1.7}, "dip_in_reflectance": {"wavelength_nm": 590, "reflectance_percent": 8}, "interband_ε2": {"0.5 eV": 35, "0.75 eV": 19, "1 eV": 6.5, "1.25 eV": 3.3, "1.5 eV": 2.0, "2 eV": 1.0, "3 eV": 43, "5 eV": 5.1}, "plasmonic_quality_−ε1/ε2_at_633_nm": 1.1, "colour_CIELAB": {"L*": 55, "a*": 22, "b*": -31, "C*": 38}, "sunlight_absorbed_by_an_opaque_piece_percent": 32, "daylight_through_a_10_nm_film_percent": 69, "absorption_of_a_small_sphere_in_water_um2_per_um3": {"400 to 700 nm": 18, "700 to 1350 nm": 4.1}, "mean_interband_ε2_from_800_to_2500_nm": 12}, "structure": {"cell": {"a": 6.178}, "sites": [["Mg", "4a", 0, 0, 0], ["Cu", "4c", 0.25, 0.25, 0.25], ["Sn", "4b", 0.5, 0.5, 0.5]], "relaxed_in": "r²SCAN", "starting_structure": "a calculated one from the Materials Project"}, "ground_state": {"method": "r²SCAN", "program": "dft", "energy_above_hull_meV_per_atom": 0, "magnetic_order": "none"}, "notes_on_the_results": {"notes": ["With the transitions between bands, the lowest plasmon lies at 2.03 eV, where the mean ε₁ rises through zero and ε₂, with the free electrons' part, is 1.6.", "Up to 8 eV, the mean ε₂ of the transitions between bands has a local peak of 43 at 3.0 eV. It is already over 1 at 0.3 eV, the lowest energy that is looked at, so no onset is given. It stays under 1 from the plasmon up to 2.05 eV, which is a clear window of 0.02 eV, less than the transitions are smeared by.", "Between 0.5 and 5 eV, a small sphere of it in water absorbs with its most prominent peak at 1.90 eV, where its cross-section for each volume is 110 μm² per μm³ and ε is −3.4 + 1.9i. The sphere's plasmon needs ε₁ near −3.5 and a small ε₂.", "The remaining notes are on the crystal's structure and ground state.", "Learned potentials relaxed some other structures of this formula and put them higher, and DFT didn't calculate them, so one may still be lower."]}, "run_times": {"this_property": ["r²SCAN single point with independent-particle optics (3 atoms, 1,024 k-points, 18 empty bands): 47 s on 4 vCPUs (Intel Xeon)."]}}